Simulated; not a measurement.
{"formula": "Ag2TeS3", "space_group": "Cmc2_1", "property": "surface energy and band edges", "of": {"face": "(1 0 0)", "termination": "S, with Ag at 0.21 Å beneath it as cut"}, "method": {"name": "r²SCAN+rVV10 on a slab, with HSE06 for the band edges that are marked so", "program": "dft", "known_error": "In our tests on ten faces, ionisation energies were on average 0.4 eV off in HSE06 and 0.8 in r²SCAN, and up to 1.1 and 1.7 too low (MgO), and seven faces' affinities 0.3 and 0.4 eV off on average, and up to 0.9 and 1.2; the surface energy is untested."}, "notes": ["The cut breaks 7.3 Ag–S (2.68 Å) bonds per nm², for the two new faces together.", "The slab is bare and stoichiometric. A learned potential (PET-OMat) chose its cut and starting positions, from which r²SCAN+rVV10 relaxed it, with its middle held. A reconstruction may have been missed.", "The values leave out spin–orbit coupling.", "The remaining notes are on the crystal's structure and ground state.", "r²SCAN+rVV10 puts Cu's and Ag's filled d levels too high, so such a compound's gap is typically 0.6 to 1.1 eV too narrow, and can close."], "caution": "The crystal's structure or ground state is in some doubt; see the notes after the results.", "values": {"surface_energy_J_per_m2": 0.23, "ionisation_energy_eV": 5.68, "electron_affinity_eV": 4.05, "ionisation_energy_hse06_eV": 6.08, "electron_affinity_hse06_eV": 3.82, "gap_at_face_eV": 1.63, "tensile_surface_stress_averaged_over_directions_N_per_m": -0.4, "outer_atoms_move_out_from_slab_middle_A": {"S": -0.03}}, "structure": {"cell": {"a": 11.06, "b": 8.575, "c": 6.36}, "sites": [["Ag", "8b", 0.1581, 0.1452, 0], ["Te", "4a", 0, 0.2896, 0.4658], ["S", "4a", 0, 0.3168, 0.838], ["S", "8b", 0.1772, 0.1384, 0.4011]], "relaxed_in": "r²SCAN+rVV10", "starting_structure": "a calculated one from the Alexandria database", "slab": {"atoms": 36, "thickness_A": 16.6, "surface_cell": {"a": 6.36, "b": 8.57, "gamma": 90.0}}}, "ground_state": {"method": "r²SCAN+rVV10", "program": "dft", "energy_above_hull_meV_per_atom": 56, "magnetic_order": "none"}, "notes_on_the_results": {"notes": ["The remaining notes are on the crystal's structure and ground state.", "The crystal lies 56 meV per atom above another structure of this formula, a measured one (COD 1509712) in space group Cc."]}, "run_times": {"this_property": ["The learned potential PET-OMat, first guess at the structure, which DFT may not use (12 atoms): 12 s on 4 vCPUs (AMD EPYC).", "The learned potential PET-OMat, screening and relaxations of candidate slabs, 3 runs (at most 128 atoms): from 71 s (1 face) to 5.2 min (12 faces) on 16 vCPUs (AMD EPYC), summing to 7.7 min.", "r²SCAN+rVV10 relaxation in a fixed cell, 8 runs (cell with vacuum): from 18 s (24 atoms, 6 k-points, 7 steps) to 63 s (60 atoms, 6 k-points, 8 steps) on 16 vCPUs, summing to 4.7 min.", "r²SCAN+rVV10 single point, 7 runs (cell with vacuum): from 15 s (24 atoms, 12 k-points) to 35 s (60 atoms, 8 k-points) on 16 vCPUs (AMD EPYC), summing to 2.6 min.", "r²SCAN+rVV10 single point, 8 runs: from 10 s (24 atoms, 4 k-points, cell with vacuum) to 51 s (24 atoms, 12 k-points, cell with vacuum) on 4 vCPUs, summing to 3.0 min.", "r²SCAN+rVV10 single point with band energies, 4 runs (cell with vacuum): from 34 s (36 atoms, 12 k-points, bands at 16 k-points) to 2.4 min (60 atoms, 8 k-points, bands at 14 k-points) on 16 vCPUs, summing to 4.7 min.", "r²SCAN+rVV10 single point with band energies, 2 runs (12 atoms, 36 k-points, bands at 1 k-point): 16 s each on 4 vCPUs (Intel Xeon).", "HSE06 single point with band energies (12 atoms, 36 k-points, bands at 5 k-points): 23 s on 16 vCPUs (AMD EPYC).", "HSE06 single point, 4 runs (4 k-points, cell with vacuum): from 21 s (24 atoms) to 77 s (36 atoms) on 16 vCPUs (AMD EPYC), summing to 2.9 min.", "Together these used 6.4 vCPU-hours.", "These runs were for 4 cuts of its faces together."]}}